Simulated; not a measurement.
{"formula": "Na3Ni2SnO6", "space_group": "P-1", "property": "orbital make-up of the electronic states", "method": {"name": "r²SCAN+U (U = 2.4 eV on Ni), with Löwdin's projections of the states", "program": "our DFT code", "known_error": "In our tests on eleven compounds of Cr to Ni, VASP's U, which acts on other orbitals than our DFT code's, gave the d states 1 to 9 points more of the valence edge, in one made the lowest empty state another band's, and moved the d states' centre up by up to 0.4 eV and the anion's p down by up to 0.6 in the five where those were compared, while another choice of orbitals often changes a share by 10 to 60% of itself."}, "notes": ["Our DFT code projects the states on free atoms' orbitals, made orthogonal by Löwdin's method, and our own script averages over energy, so counts and shares are approximate.", "A shell's centre is the mean energy of the middle 80% of its filled states, over all its element's atoms, and its marks are the means around their 10% and 90% points. Its count includes its share of the bonds, so a formally empty shell has one too.", "What a shell has below the lowest energy that is counted, as in the 2s bands of N, O and F, is left out, so its count can be short.", "Energies are from the valence-band top, and states are counted down to −12 eV, or −17 for Sn 5s. A shell may have gaps between its marks, so its centre is a mean and needn't be a level. Weight in a distant band can pull a mark far out, and the centre too.", "The U lowers the filled states of the shell that it acts on and raises the empty ones, so these figures depend on its size.", "The shares of the highest filled and the lowest empty state are means over any states that are degenerate with them. Those within 0.3 eV can differ, since a flatter band nearby can outweigh that state.", "The rest of the states lies in shells that aren't named, such as most elements' outer s, or in no orbital, as between the atoms. Most metals' empty p shells aren't projected on, so their neighbours' counts and shares take in part of that weight.", "These states are calculated without spin–orbit coupling, which would split Sn 5p.", "The remaining notes are on the crystal's structure and ground state.", "In our tests on oxides of divalent Mn or Ni, the gap in r²SCAN with a U was mostly too narrow, by up to 1.8 eV.", "r²SCAN+U can choose the wrong magnetic order, or give one to a crystal that really has none."], "caution": "The crystal's structure or ground state is in some doubt; see the notes after the results.", "values": {"filled_shells": {"Ni 3d": {"electrons_per_atom": 8.1, "centre_eV": -3.0, "lower_mark_eV": -5.2, "upper_mark_eV": -1.1}, "Sn 5s": {"electrons_per_atom": 0.7, "centre_eV": -6.54, "lower_mark_eV": -6.9, "upper_mark_eV": -3.7}, "Sn 5p": {"electrons_per_atom": 0.9, "centre_eV": -4.24, "lower_mark_eV": -5.4, "upper_mark_eV": -2.1}, "O 2p": {"electrons_per_atom": 5.1, "centre_eV": -2.73, "lower_mark_eV": -5.2, "upper_mark_eV": -0.9}}, "shares_within_0.3_eV_of_the_valence_band_top_percent": {"O 2p": 74, "Ni 3d": 23, "the rest": 2}, "shares_within_0.3_eV_of_the_conduction_band_bottom_percent": {"O 2p": 59, "Ni 3d": 36, "Sn 5p": 1, "the rest": 4}, "shares_of_the_highest_filled_state_percent": {"O 2p": 76, "Ni 3d": 23, "the rest": 2}, "shares_of_the_lowest_empty_state_percent": {"O 2p": 56, "Ni 3d": 38, "Sn 5p": 1, "the rest": 5}, "other_spins_edge_below_the_valence_band_top_eV": 0.69, "other_spins_edge_above_the_conduction_band_bottom_eV": 1.89, "top_and_bottom_have_opposite_spins": false}, "structure": {"cell": {"a": 5.248, "b": 5.25, "c": 10.818, "alpha": 80.02, "beta": 85.78, "gamma": 61.43}, "sites": [["Na", "1a", 0, 0, 0], ["Na", "1g", 0, 0.5, 0.5], ["Na", "2i", 0.3457, 0.3285, 0.9983], ["Na", "2i", 0.3481, 0.8245, 0.5003], ["Ni", "2i", 0.3312, 0.5824, 0.2498], ["Ni", "2i", 0.3324, 0.0824, 0.7498], ["Sn", "2i", 0.0039, 0.2543, 0.2495], ["O", "2i", 0.0033, 0.6144, 0.1412], ["O", "2i", 0.0217, 0.1106, 0.651], ["O", "2i", 0.3264, 0.2169, 0.3574], ["O", "2i", 0.3279, 0.7377, 0.849], ["O", "2i", 0.33, 0.435, 0.6518], ["O", "2i", 0.3501, 0.9529, 0.1521]], "relaxed_in": "r²SCAN+U (U = 2.4 eV on Ni)", "starting_structure": "a calculated one from the Alexandria database"}, "ground_state": {"method": "r²SCAN+U", "program": "our DFT code", "energy_above_hull_meV_per_atom": 11, "magnetic_order": "ferromagnetic", "kind_of_order_is_decided_in_this_method": false}, "notes_on_the_results": {"notes": ["The remaining notes are on the crystal's structure and ground state.", "The crystal's relaxation began in space group C2/m with 12 atoms in the primitive cell, and didn't keep that symmetry.", "The magnetic order is undecided, since the lowest states are too close to rank with confidence.", "The electrons with a U may settle in several states, and this is the lowest that a search found in this cell."]}, "run_times": {"this_property": ["Our DFT code, r²SCAN+U single point with density of states (48 atoms, 72 k-points, 462-point k-mesh for the density of states, spin-polarised): 13 min on 16 vCPUs (Intel Xeon)."]}}